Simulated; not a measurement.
{"title": "Next cycle's ligand exchange, on α-cristobalite SiO₂(101) with 4.9 single silanols per nm²: first GeCl₄ binds at O–H and loses Cl as HCl; then H₂O replaces the grafted group's Cl with OH, releasing HCl (three times); and in this step SiCl₄ binds at the grafted group's O–H and loses Cl as HCl", "sort": "next cycle's ligand exchange", "process": "Steps of this sort occur in a precursor's half-cycle of atomic layer deposition. These molecules and this surface are one of many combinations that were calculated for comparison, and need not be a working process.", "equation": "Ge–O–H* + SiCl₄ → Ge–O–SiCl₃* + HCl", "notation": "A star marks what is bound to the surface. The atoms before a grafted atom count the surface's hydrogens that its ligands have taken, and it may be bonded to more.", "surface": "α-cristobalite SiO₂(101) with 4.9 single silanols per nm², carrying the product of O–H* + GeCl₄ → O–GeCl₃* + HCl, and then of O–GeCl₃* + H₂O → O–GeCl₂(OH)* + HCl, and then of O–GeCl₂(OH)* + H₂O → O–GeCl(OH)₂* + HCl, and then of O–GeCl(OH)₂* + H₂O → O–Ge(OH)₃* + HCl. Its Ge atom is bonded to one O of the face's own", "molecules": ["GeCl₄, germanium tetrachloride", "H₂O, water", "SiCl₄, silicon tetrachloride", "HCl, hydrogen chloride"], "series": [{"series": "on α-cristobalite SiO₂(101) with 4.9 single silanols per nm²: first GeCl₄ binds at O–H and loses Cl as HCl; then H₂O replaces the grafted group's Cl with OH, releasing HCl (three times); and in this step MCl₄ binds at the grafted group's O–H and loses Cl as HCl", "what_changes": "the central atom M", "here": "Si"}, {"series": "on α-cristobalite SiO₂(101) with 4.9 single silanols per nm², at a grafted M–OH: SiCl₄ binds at O–H and loses Cl as HCl", "what_changes": "the hydroxide or amide that is grafted beneath", "here": "Ge(OH)₃"}], "method": {"slab": "The slab was cut from the bulk crystal, with two sheets of tetrahedra. Its lowest layers are held at the bulk's places, and their cut bonds are capped with H. Its top was annealed with the learned potential PET-MAD-S 1.6, and r²SCAN+rVV10 then chose among several forms. The cell has r²SCAN+rVV10's own lattice constants. For this record DFT relaxed all but the 40 held atoms of the slab's 118 (GeSi₃₂H₁₈O₆₇), in a periodic cell of 12.86 by 12.86 Å at 99° (1.63 nm²) that is 25 Å high. Any DFT that went into making the slab beforehand, as for its lattice constants, was done in our DFT code, another plane-wave PAW code.", "dft": "Plane-wave PAW DFT in VASP 6.6.1, with a cutoff of 500 eV, the Γ point alone, Gaussian smearing of 0.01 eV and a dipole correction. Each gas is one molecule in a box, at the same cutoff. The PAW datasets are VASP's Cl_h, Ge_d, H_GW, O_GW_new and Si, whose projectors are applied in real space on slabs. Structures were converged on r²SCAN+rVV10's own forces, to 0.03 eV/Å unless a doubt says otherwise, by our optimiser, in which a learned potential only chooses the next point. Each energy is then a single point from a fresh start, with its total moment held at a whole number. Where a closed shell on a slab had orbitals that polarise easily, or a narrow gap, a start with opposed moments was tried too, and a triplet if that won, if the gap was narrow or, in r²SCAN+rVV10, if one atom had filled and empty levels close together. A molecule with a small gap was tried at other total moments. Other methods began from r²SCAN+rVV10's moments, and on a slab kept an open shell's total. The lowest state is given, and that search can miss a lower one. The values in HSE06-D3(BJ), rev-vdW-DF2 and RPBE are such single points on r²SCAN+rVV10's structures, and not those methods' own minima or saddles. RPBE has no dispersion term, so can put a state that dispersion binds, as it does a large adsorbed molecule, far too high. Short launches in RPBE start each run, seed its spins, and print the charges of r²SCAN+rVV10's orbitals, which they then hold still. Their energies and forces, of which VASP can warn, aren't used.", "search": "Paths were searched with the potential PET-MAD (PET-MAD-S 1.6, learned from r²SCAN without spin), with D3(BJ) added. From 12 choices of reacting atoms it relaxed 224 poses with the bonds half made, tried to climb from 32 of them to saddles, and drove the bonds from 20 other starts, and found 21 paths, repeats included. The choices were of these sorts: at an OH bonded to one Ge, with that group's own hydrogen; at an OH bonded to one Ge, whose proton is passed on by an OH bonded to one Si; at an OH bonded to one Ge, whose proton is passed on by an OH bonded to one Ge. A second learned potential made 177 further searches for saddles and relaxed 200 poses of the adsorbed gas. The path that is given began as the second potential's proposal. 7 of the lowest paths were then tried in DFT. The record gives one that runs downhill from the gas if there is one, and otherwise the lowest, preferring those without side reactions. Each saddle has a negative curvature in DFT, and was followed down on both sides. A lower path, or another reaction altogether, may exist. Any barrier between the gas and the path's start wasn't searched for in DFT.", "clusters": "A value “on a cluster” is the slab's in HSE06-D3(BJ), plus the named method's less HSE06-D3(BJ)'s on H4Cl4GeOSi, which is cut from each structure around the reacting atoms, with H on its 3 cut bonds. A gas is its own cluster. Those runs are PySCF's, all-electron and scalar-relativistic (X2C), with density fitting and no counterpoise correction. The functionals are in x2c-TZVPPall with added diffuse functions, and the VV10 and rVV10 terms are evaluated on densities that were converged without them. CCSD(T) is on restricted Hartree–Fock orbitals in x2c-TZVPPall, with a frozen core, and without the empty natural orbitals that MP2 and HSE06 hardly fill. MP2 adds those orbitals and the step to x2c-QZVPPall with diffuse functions, without extrapolating. Whatever the cluster leaves out, such as most of a molecule's binding by dispersion, stays the hybrid's. As a test of the cut, the change from r²SCAN+rVV10 to HSE06-D3(BJ) in the barrier differs by 0.05 eV between cluster and slab, or 6% of that value. In six other cases, ωB97M-V's values on a cluster lay a mean 0.07 eV (6%) from its values on the whole slab in our DFT code, mostly binding more, and 0.19 eV (25%) for one adsorption.", "zero_point_terms": "They are harmonic, from the vibrations of 8 atoms at and around the reacting bonds, with all the others held. Each is for r²SCAN+rVV10's own states, and needn't suit a method whose value is between others. DFT's are from central differences of 0.03 Å, which soften the turning of an X–H, so that a free H₂'s or HF's reads up to about 200i cm⁻¹. "}, "known_errors": ["This sort of step missed our check against measurements. Against 4 measured apparent activation energies, of silanes with silica's OH and of water with Al–CH₃, with zero-point terms added, r²SCAN+rVV10 was off by 0.27 eV on average (31% of their mean size), and too low in 2. On the same structures the error was 0.26 eV (30%) in HSE06-D3(BJ), 0.28 eV (33%) in rev-vdW-DF2, 0.48 eV (56%) in RPBE. Of 5 differences over 0.3 eV between those cases, r²SCAN+rVV10 had the right sign in 3, and was off by 0.45 eV (55%) on average. One reference was measured in supercritical CO₂, and one is our slope through two measured rates. No barrier of a metal precursor, or on a nitride, was checked. As a rough test of energies, one molecule's ligand exchanges in r²SCAN+rVV10 released this share of a whole cycle's measured heat, which includes the film's condensation: 72% for Al₂O₃. These checks, and any counts of repeated searches, are from calculations in our DFT code, another code. On our DFT code's structures for 81 cases, VASP's barriers and energies differed from that code's by a mean 0.016 eV in r²SCAN+rVV10 (1.4% of their mean size), by 0.009 eV or less in HSE06-D3(BJ) and RPBE (under 1%), and by 0.031 eV in rev-vdW-DF2 (3%). In the 38 quickest of 64 cases that were repeated whole, r²SCAN+rVV10's values differed by a median 0.013 eV (1%). But three of those searches ended with another path or site, and had values up to fourfold, or 1.5 eV, apart.", "In 97 random steps of this kind, searched with one potential, a second search with twice the tries found a path more than 0.1 eV lower, or one with no barrier, in 16, where barriers averaged 0.9 eV. Three slower ones hadn't ended, and neither search can find a mechanism that wasn't among its routes.", "In our DFT code, a finer k-mesh moved barriers and reaction energies by under 0.01 eV on average (under 1%), and by 0.17 eV at most.", "Energies are electronic ones, extrapolated to no smearing, with no zero-point, thermal or entropy terms and no spin–orbit coupling. They hold for this slab and coverage, and the slab's size wasn't varied for this case."], "doubts": ["Some of these results are doubtful; see the notes after them."], "reacting_bonds": {"site_and_mechanism": "at an OH bonded to one Ge, with that group's own hydrogen", "bonds_to_form": ["H114–Cl121", "Si119–O113"], "bonds_to_break": ["O113–H114", "Si119–Cl121"]}, "outcome": "Two saddles were found on the path.", "values": [{"quantity": "barrier", "definition": "The energy of saddle 2 less that of the adsorbed complex. It's the path's largest rise from a minimum to a later saddle. The path itself starts 0.05 eV above the latter, and no barrier between those two was calculated.", "eV": {"r²SCAN+rVV10": 0.82, "CCSD(T) on a cluster": 0.93, "HSE06-D3(BJ)": 0.84, "rev-vdW-DF2": 0.8, "RPBE": 1.04, "ωB97M-V on a cluster": 0.83}, "agreement": "The slab's 3 methods with dispersion span 0.04 eV, or 5% of r²SCAN+rVV10's value.", "zero_point_term_to_add_eV": {"r²SCAN+rVV10": -0.04}}, {"quantity": "saddle's energy from the gas", "definition": "The energy of saddle 2 less that of the reactants apart. It's negative where the saddle lies below the gas's level.", "eV": {"r²SCAN+rVV10": 0.35, "CCSD(T) on a cluster": 0.45, "HSE06-D3(BJ)": 0.33, "rev-vdW-DF2": 0.38, "RPBE": 1.29, "ωB97M-V on a cluster": 0.35}, "agreement": "The slab's 3 methods with dispersion agree on the sign, and span 0.05 eV, or 14% of r²SCAN+rVV10's value. RPBE, without dispersion, has the same sign as r²SCAN+rVV10.", "zero_point_term_to_add_eV": {"r²SCAN+rVV10": -0.03}}, {"quantity": "reverse barrier", "definition": "The energy of saddle 2 less that of the path's end. It's the largest such rise on the way back from the path's end.", "eV": {"r²SCAN+rVV10": 1.08, "CCSD(T) on a cluster": 1.3, "HSE06-D3(BJ)": 1.11, "rev-vdW-DF2": 1.02, "RPBE": 1.19, "ωB97M-V on a cluster": 1.16}, "agreement": "The slab's 3 methods with dispersion span 0.09 eV, or 8% of r²SCAN+rVV10's value.", "zero_point_term_to_add_eV": {"r²SCAN+rVV10": 0.04}}, {"quantity": "largest rise", "definition": "Each method's own largest rise from one state to a later one, between the reactants and the products, among the states that it calculated. In r²SCAN+rVV10 it's from the adsorbed complex to saddle 2.", "eV": {"r²SCAN+rVV10": 0.82, "CCSD(T) on a cluster": 0.93, "HSE06-D3(BJ)": 0.84, "rev-vdW-DF2": 0.8, "RPBE": 1.29, "ωB97M-V on a cluster": 0.83}, "agreement": "The slab's 3 methods with dispersion span 0.04 eV, or 5% of r²SCAN+rVV10's value.", "zero_point_term_to_add_eV": {"r²SCAN+rVV10": -0.04}}, {"quantity": "adsorption energy", "definition": "The energy of the adsorbed complex less that of the reactants apart. It's negative where the gas binds, before it reacts. Only places near the reacting sites were searched.", "eV": {"r²SCAN+rVV10": -0.47, "CCSD(T) on a cluster": -0.49, "HSE06-D3(BJ)": -0.5, "rev-vdW-DF2": -0.42, "RPBE": 0.25, "ωB97M-V on a cluster": -0.48}, "agreement": "The slab's 3 methods with dispersion agree on the sign, and span 0.08 eV, or 17% of r²SCAN+rVV10's value. RPBE, without dispersion, has the opposite sign to r²SCAN+rVV10.", "zero_point_term_to_add_eV": {"r²SCAN+rVV10": 0.01}}, {"quantity": "reaction energy", "definition": "The energy of the products apart less that of the reactants apart. It's negative where the step releases energy. The surface after was relaxed from this path's end, and may not be in its lowest form.", "eV": {"r²SCAN+rVV10": -0.42, "CCSD(T) on a cluster": -0.59, "HSE06-D3(BJ)": -0.48, "rev-vdW-DF2": -0.36, "RPBE": 0.1, "ωB97M-V on a cluster": -0.54}, "agreement": "The slab's 3 methods with dispersion agree on the sign, and span 0.12 eV, or 29% of r²SCAN+rVV10's value. RPBE, without dispersion, has the opposite sign to r²SCAN+rVV10.", "zero_point_term_to_add_eV": {"r²SCAN+rVV10": -0.12}}, {"quantity": "reaction energy to the lowest product found", "definition": "The same equation's energy, to the lowest product of a separate search over sites and conformers, which a learned potential proposed and DFT relaxed. No path to that product was calculated. This case's series take this value. Its route or site, before it relaxed: at an OH bonded to one Ge, with that group's own hydrogen. In it O115 is bonded to Si119 and Ge112; Si119 is bonded to O115, Cl121, Cl123 and Cl122.", "eV": {"r²SCAN+rVV10": -0.57, "HSE06-D3(BJ)": -0.59, "rev-vdW-DF2": -0.48, "RPBE": 0.11}, "agreement": "The slab's 3 methods with dispersion agree on the sign, and span 0.11 eV, or 19% of r²SCAN+rVV10's value. RPBE, without dispersion, has the opposite sign to r²SCAN+rVV10."}, {"quantity": "reaction energy before anything leaves", "definition": "The energy of the path's end less that of the reactants apart.", "eV": {"r²SCAN+rVV10": -0.74, "CCSD(T) on a cluster": -0.85, "HSE06-D3(BJ)": -0.78, "rev-vdW-DF2": -0.65, "RPBE": 0.11, "ωB97M-V on a cluster": -0.81}, "agreement": "The slab's 3 methods with dispersion agree on the sign, and span 0.13 eV, or 18% of r²SCAN+rVV10's value. RPBE, without dispersion, has the opposite sign to r²SCAN+rVV10.", "zero_point_term_to_add_eV": {"r²SCAN+rVV10": -0.07}}, {"quantity": "desorption energy of what leaves", "definition": "The energy of the products apart less that of the path's end. It includes the surface's relaxation afterwards, and no barrier to it was searched for.", "eV": {"r²SCAN+rVV10": 0.31, "CCSD(T) on a cluster": 0.27, "HSE06-D3(BJ)": 0.3, "rev-vdW-DF2": 0.28, "RPBE": 0.0, "ωB97M-V on a cluster": 0.27}, "agreement": "The slab's 3 methods with dispersion agree on the sign, and span 0.03 eV, or 10% of r²SCAN+rVV10's value.", "zero_point_term_to_add_eV": {"r²SCAN+rVV10": -0.05}}], "rate_constants": {"about": "log₁₀ of rates in s⁻¹ over one saddle at one site, by harmonic transition-state theory. Each takes its method's energies, and r²SCAN+rVV10's quantum vibrations of the atoms that the zero-point terms cover, with those under 50 cm⁻¹ raised to that. The spread is that of the methods with dispersion. It isn't the whole error, since tunnelling, other paths, anharmonic motion and the other atoms' entropy are left out. None is given where a barrier is too low for the theory, or from a molecule that the method binds by under 3kT. They haven't been checked against measurements, and aren't rates of growth or etching.", "tables": [{"of": "From the gas over saddle 2. It's for a free site and an ideal gas at 1 Torr, and holds while adsorbed molecules mostly desorb again. None is given where they would mostly fill the site.", "rates": [{"celsius": 100, "log10_per_second": {"r²SCAN+rVV10": -3.8, "CCSD(T) on a cluster": -5.2, "HSE06-D3(BJ)": -3.7, "rev-vdW-DF2": -4.2, "RPBE": -16.6, "ωB97M-V on a cluster": -3.8}, "spread_in_decades": 1.5}, {"celsius": 200, "log10_per_second": {"r²SCAN+rVV10": -2.8, "CCSD(T) on a cluster": -3.9, "HSE06-D3(BJ)": -2.7, "rev-vdW-DF2": -3.1, "RPBE": -12.9, "ωB97M-V on a cluster": -2.8}, "spread_in_decades": 1.2}, {"celsius": 300, "log10_per_second": {"r²SCAN+rVV10": -2.1, "CCSD(T) on a cluster": -2.9, "HSE06-D3(BJ)": -2.0, "rev-vdW-DF2": -2.3, "RPBE": -10.4, "ωB97M-V on a cluster": -2.1}, "spread_in_decades": 0.9}, {"celsius": 400, "log10_per_second": {"r²SCAN+rVV10": -1.5, "CCSD(T) on a cluster": -2.3, "HSE06-D3(BJ)": -1.4, "rev-vdW-DF2": -1.7, "RPBE": -8.6, "ωB97M-V on a cluster": -1.5}, "spread_in_decades": 0.9}]}, {"of": "From the adsorbed complex over saddle 2. The molecule can desorb instead, so this doesn't rank gases by how readily they react.", "rates": [{"celsius": 100, "log10_per_second": {"r²SCAN+rVV10": 1.5, "CCSD(T) on a cluster": 0.0, "HSE06-D3(BJ)": 1.3, "rev-vdW-DF2": 1.8, "RPBE": null, "ωB97M-V on a cluster": 1.4}, "spread_in_decades": 1.8}, {"celsius": 200, "log10_per_second": {"r²SCAN+rVV10": 3.7, "CCSD(T) on a cluster": 2.5, "HSE06-D3(BJ)": 3.5, "rev-vdW-DF2": 3.9, "RPBE": null, "ωB97M-V on a cluster": 3.6}, "spread_in_decades": 1.4}, {"celsius": 300, "log10_per_second": {"r²SCAN+rVV10": 5.1, "CCSD(T) on a cluster": 4.1, "HSE06-D3(BJ)": 5.0, "rev-vdW-DF2": 5.3, "RPBE": null, "ωB97M-V on a cluster": 5.1}, "spread_in_decades": 1.2}, {"celsius": 400, "log10_per_second": {"r²SCAN+rVV10": 6.1, "CCSD(T) on a cluster": 5.3, "HSE06-D3(BJ)": 6.0, "rev-vdW-DF2": 6.3, "RPBE": null, "ωB97M-V on a cluster": 6.1}, "spread_in_decades": 1.0}]}, {"of": "Backwards from the path's end over saddle 2. The molecule can desorb instead, so this doesn't rank gases by how readily they react.", "rates": [{"celsius": 100, "log10_per_second": {"r²SCAN+rVV10": -3.6, "CCSD(T) on a cluster": -6.5, "HSE06-D3(BJ)": -4.0, "rev-vdW-DF2": -2.8, "RPBE": null, "ωB97M-V on a cluster": -4.6}, "spread_in_decades": 3.7}, {"celsius": 200, "log10_per_second": {"r²SCAN+rVV10": -0.4, "CCSD(T) on a cluster": -2.7, "HSE06-D3(BJ)": -0.7, "rev-vdW-DF2": 0.2, "RPBE": null, "ωB97M-V on a cluster": -1.2}, "spread_in_decades": 2.9}, {"celsius": 300, "log10_per_second": {"r²SCAN+rVV10": 1.6, "CCSD(T) on a cluster": -0.3, "HSE06-D3(BJ)": 1.4, "rev-vdW-DF2": 2.1, "RPBE": null, "ωB97M-V on a cluster": 1.0}, "spread_in_decades": 2.4}, {"celsius": 400, "log10_per_second": {"r²SCAN+rVV10": 3.1, "CCSD(T) on a cluster": 1.4, "HSE06-D3(BJ)": 2.8, "rev-vdW-DF2": 3.5, "RPBE": null, "ωB97M-V on a cluster": 2.5}, "spread_in_decades": 2.1}]}]}, "notes": ["Where two minima follow each other on the path, the saddle between them wasn't located. They can differ in conformation or in bonding.", "HSE06-D3(BJ)'s exact exchange is on VASP's coarser grid (PRECFOCK = Fast). "], "states": {"about": "All of these are r²SCAN+rVV10's, unless a key names another method. An atom's number is its place in the cell, and a bonded neighbour is any atom within about 1.3 times the sum of the covalent radii, which at a saddle can be a mere contact. Energies count from the surface before the step, with any arriving gas far away. An imaginary wavenumber is from DFT's curvature along a direction that the optimiser's model gave, so its size is roughly a lower limit. Stiff vibrations are the harmonic ones above 1300 cm⁻¹, of the atoms around the reacting bonds alone. A slab's gap and edges are those of the whole thin slab at its k-points, surface states and underside included, so they aren't the material's own. Where a molecule has no bound empty level, its LUMO is a state of its box. The dipole is the whole cell's, and is positive where its positive end is on top. Bader's charges are from VASP's smooth valence density, in basins that critic2 found, and in tests lay up to 0.23 e from those of our DFT code (about 6% of Si's, and 10% of H's). ", "in_order": [{"state": "the surface before the step", "is": "a minimum", "lengths_Å": {"O113–H114": 0.98}, "stiff_vibrations_per_cm": [3507], "bonded_neighbours_Å": {"O113": "H114 0.98, Ge112 1.77", "H114": "O113 0.98"}, "bader_charges_e": {"O113": -1.27, "H114": 0.66}, "gap_eV": {"r²SCAN+rVV10": 6.47, "HSE06-D3(BJ)": 7.56}, "band_edges_from_the_vacuum_eV": {"r²SCAN+rVV10": {"highest_filled": -8.07, "lowest_empty": -1.6}, "HSE06-D3(BJ)": {"highest_filled": -8.99, "lowest_empty": -1.43}}, "dipole_e_Å": 0.05}, {"state": "the arriving gas", "is": "a molecule of SiCl₄", "lengths_Å": {"Si119–Cl121": 2.02}, "bonded_neighbours_Å": {"Si119": "Cl121 2.02, Cl123 2.02, Cl122 2.02, Cl120 2.02", "Cl121": "Si119 2.02"}, "bader_charges_e": {"Si119": 2.91, "Cl121": -0.73}, "homo_lumo_gap_eV": {"r²SCAN+rVV10": 7.12, "HSE06-D3(BJ)": 7.92}}, {"state": "the adsorbed complex", "is": "a minimum off the path, the lowest that was found with the gas whole, which may lie at another site", "energy_eV": -0.47, "lengths_Å": {"Si119–Cl121": 2.01, "Cl120–H118": 2.56, "Cl120–Si84": 3.65}, "stiff_vibrations_per_cm": [3569], "bonded_neighbours_Å": {"Si84": "O79 1.62, O60 1.62, O88 1.62, O108 1.63", "H118": "O117 0.97", "Si119": "Cl121 2.01, Cl122 2.02, Cl123 2.02, Cl120 2.03", "Cl120": "Si119 2.03", "Cl121": "Si119 2.01"}, "bader_charges_e": {"Si84": 3.24, "H118": 0.66, "Si119": 2.9, "Cl120": -0.72, "Cl121": -0.72, "sum over the atoms from the gas": 0.03}, "gap_eV": {"r²SCAN+rVV10": 6.29, "HSE06-D3(BJ)": 7.42}, "dipole_e_Å": -0.12}, {"state": "the path's start", "is": "a minimum", "energy_eV": -0.42, "lengths_Å": {"H114–Cl121": 3.43, "Si119–O113": 3.78, "O113–H114": 0.97, "Si119–Cl121": 2.02}}, {"state": "saddle 1", "is": "a saddle", "energy_eV": 0.3, "lengths_Å": {"H114–Cl121": 2.28, "Si119–O113": 1.85, "O113–H114": 0.97, "Si119–Cl121": 2.18}, "angles_deg": {"O113–H114–Cl121": 101, "Si119–Cl121–H114": 64, "H114–O113–Si119": 110, "Cl121–Si119–O113": 82}, "stiff_vibrations_per_cm": [3603], "bonded_neighbours_Å": {"O113": "H114 0.97, Si119 1.85, Ge112 1.87", "H114": "O113 0.97", "Si119": "O113 1.85, Cl122 2.03, Cl123 2.10, Cl120 2.15, Cl121 2.18", "Cl121": "Si119 2.18"}, "bader_charges_e": {"O113": -1.41, "H114": 0.69, "Si119": 2.92, "Cl121": -0.72}, "gap_eV": {"r²SCAN+rVV10": 5.24, "HSE06-D3(BJ)": 6.16}, "dipole_e_Å": -0.07}, {"state": "intermediate 1", "is": "a minimum", "energy_eV": 0.27, "lengths_Å": {"H114–Cl121": 2.22, "Si119–O113": 1.79, "O113–H114": 0.98, "Si119–Cl121": 2.21}}, {"state": "intermediate 2", "is": "a minimum", "energy_eV": 0.25, "lengths_Å": {"H114–Cl121": 2.44, "Si119–O113": 1.78, "O113–H114": 0.98, "Si119–Cl121": 2.18}}, {"state": "saddle 2", "is": "a saddle", "energy_eV": 0.35, "lengths_Å": {"H114–Cl121": 1.85, "Si119–O113": 1.74, "O113–H114": 1.03, "Si119–Cl121": 2.57}, "angles_deg": {"O113–H114–Cl121": 130, "Si119–Cl121–H114": 57, "H114–O113–Si119": 101, "Cl121–Si119–O113": 72}, "stiff_vibrations_per_cm": [2683], "bonded_neighbours_Å": {"O113": "H114 1.03, Si119 1.74, Ge112 1.87", "H114": "O113 1.03", "Si119": "O113 1.74, Cl122 2.02, Cl123 2.03, Cl120 2.11, Cl121 2.57", "Cl121": "Si119 2.57"}, "bader_charges_e": {"O113": -1.45, "H114": 0.67, "Si119": 2.92, "Cl121": -0.68}, "gap_eV": {"r²SCAN+rVV10": 5.12, "HSE06-D3(BJ)": 6.07}, "dipole_e_Å": -0.21}, {"state": "the path's end", "is": "a minimum", "energy_eV": -0.74, "lengths_Å": {"H114–Cl121": 1.3, "Si119–O113": 1.62, "O113–H114": 1.91, "Si119–Cl121": 4.09}, "stiff_vibrations_per_cm": [2692], "bonded_neighbours_Å": {"O113": "Si119 1.62, Ge112 1.79", "H114": "Cl121 1.30", "Si119": "O113 1.62, Cl122 2.02, Cl123 2.03, Cl120 2.03", "Cl121": "H114 1.30"}, "bader_charges_e": {"O113": -1.46, "H114": 0.37, "Si119": 2.99, "Cl121": -0.37}, "gap_eV": {"r²SCAN+rVV10": 6.04, "HSE06-D3(BJ)": 7.23}, "dipole_e_Å": -0.05}, {"state": "the surface after the step", "is": "a minimum", "lengths_Å": {"Si119–O113": 1.61}, "bonded_neighbours_Å": {"O113": "Si119 1.61, Ge112 1.78", "Si119": "O113 1.61, Cl122 2.02, Cl120 2.03, Cl123 2.04"}, "bader_charges_e": {"O113": -1.45, "Si119": 3.0}, "gap_eV": {"r²SCAN+rVV10": 6.21, "HSE06-D3(BJ)": 7.36}, "band_edges_from_the_vacuum_eV": {"r²SCAN+rVV10": {"highest_filled": -8.21, "lowest_empty": -2.0}, "HSE06-D3(BJ)": {"highest_filled": -9.13, "lowest_empty": -1.77}}, "dipole_e_Å": -0.09}, {"state": "the leaving gas", "is": "a molecule of HCl", "lengths_Å": {"H114–Cl121": 1.28}, "stiff_vibrations_per_cm": [2978], "bonded_neighbours_Å": {"H114": "Cl121 1.28", "Cl121": "H114 1.28"}, "bader_charges_e": {"H114": 0.3, "Cl121": -0.3}, "homo_lumo_gap_eV": {"r²SCAN+rVV10": 7.79, "HSE06-D3(BJ)": 8.3}}]}, "structures": {"about": "Positions in Å of the reacting groups and the atoms that hold them, with the vacuum along +z. The slab is periodic in its plane, so two bonded atoms may be printed a cell apart. The minima and saddles are r²SCAN+rVV10's.", "the path's start": "Ge112 1.85 11.23 15.39; O113 2.97 9.85 15.50; H114 3.00 9.52 16.41; Si119 0.75 7.03 16.70; Cl120 -0.39 8.19 15.49; Cl121 2.31 6.23 15.71; Cl122 1.49 8.23 18.18; Cl123 -0.37 5.60 17.55", "saddle 1": "Ge112 1.53 11.50 15.37; O113 2.46 9.98 15.96; H114 3.38 10.16 16.22; Si119 1.93 8.33 16.59; Cl120 0.15 8.73 15.45; Cl121 4.08 8.08 16.83; Cl122 1.35 8.77 18.50; Cl123 1.73 6.26 16.30", "saddle 2": "Ge112 1.58 11.44 15.38; O113 2.56 9.91 15.80; H114 3.56 9.97 16.04; Si119 2.14 8.35 16.43; Cl120 0.16 8.53 15.72; Cl121 4.66 8.70 16.82; Cl122 1.86 8.29 18.43; Cl123 2.65 6.62 15.50", "the path's end": "Ge112 1.48 11.52 15.38; O113 2.16 9.98 16.01; H114 4.00 9.92 16.52; Si119 1.36 8.62 16.34; Cl120 -0.40 8.59 15.34; Cl121 5.26 9.74 16.78; Cl122 1.01 8.48 18.33; Cl123 2.51 7.05 15.78"}, "notes_on_the_results": {"doubts": ["Another proposed path, which might be lower, came to nothing in DFT. It reacted in another way first."]}, "run_times": ["search for the lowest product with the learned potential PET-MAD and D3(BJ), 5 runs (117 to 123 atoms): 473 to 777 s each on 16 vCPUs (AMD EPYC, Intel Xeon).", "first guesses at the step's saddles with the learned potential PET-MAD and D3(BJ), 5 runs (117 to 123 atoms): 321 to 588 s each on 16 vCPUs (AMD EPYC, Intel Xeon).", "relaxations with a learned potential, and not DFT, 6 runs (115 to 123 atoms): 23 to 67 s each on one shared H100.", "checks of the proposed structures with the learned potential PET-MAD and D3(BJ), 6 runs (117 to 123 atoms): 31 to 1,437 s each on 8 vCPUs (AMD EPYC, Intel Xeon).", "search for the step's paths with the learned potential PET-MAD and D3(BJ) (123 atoms): 4,116 s on 16 vCPUs (Intel Xeon).", "searches for saddles and their ends with a learned potential, and not DFT, 3 runs (123 atoms): 36 to 379 s each on one shared H100.", "single points of a molecule or a capped cluster in HSE06-D3(BJ), ωB97M-V, r²SCAN+rVV10, in a triple-zeta basis, in PySCF, 8 runs (2 to 11 atoms): 7 to 96 s each on 8 vCPUs (AMD EPYC).", "CCSD(T) of a molecule or a capped cluster in a triple-zeta basis, with MP2 in a quadruple-zeta one, in PySCF, 3 runs (2 to 6 atoms): 6 to 49 s each on 8 vCPUs (AMD EPYC).", "CCSD(T) of a molecule or a capped cluster in a triple-zeta basis, with MP2 in a quadruple-zeta one, in PySCF, 5 runs (9 to 11 atoms): 112 to 340 s each on 16 vCPUs (AMD EPYC)."]}